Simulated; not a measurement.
{"formula": "Sr2IrO3", "space_group": "Immm", "property": "electric field gradients and quadrupole couplings", "method": {"name": "r²SCAN", "program": "dft", "known_error": "These runs use's own PAW data, which differ from the ground state's."}, "notes": ["The gradients are for atoms at rest. Vzz is the tensor's principal value of largest size. A coupling is the size of eQVzz/h, for the isotope's tabulated quadrupole moment Q (Stone, IAEA, INDC(NDS)-0833, 2021). A site's number counts its element's sites in the structure's order.", "Spin–orbit coupling is left out, which can move the gradients at and beside Ir. In our tests it moved some heavy elements' by next to nothing, and Bi's in Bi₂Se₃ by over half."], "caution": "Some of these results are doubtful; see the notes after them.", "values": {"sites": {"Sr": {"Vzz_1e21_V_per_m2": -0.2, "asymmetry": 0.83, "isotope": "87Sr", "quadrupole_coupling_size_MHz": 1.51, "highest_NQR_line_MHz": 0.237}, "Ir": {"Vzz_1e21_V_per_m2": -7.64, "asymmetry": 0.06, "Vzz_axis": "along c (towards a neighbouring O)", "isotope": "191Ir", "quadrupole_coupling_size_MHz": 151, "highest_NQR_line_MHz": 75.4}, "O1": {"Vzz_1e21_V_per_m2": 7.24, "asymmetry": 0.67, "isotope": "17O", "quadrupole_coupling_size_MHz": 4.48, "highest_NQR_line_MHz": 1.25}, "O2": {"Vzz_1e21_V_per_m2": 7.91, "asymmetry": 0.02, "isotope": "17O", "quadrupole_coupling_size_MHz": 4.89, "highest_NQR_line_MHz": 1.47}}}, "structure": {"cell": {"a": 3.667, "b": 3.825, "c": 12.954}, "sites": [["Sr", "4i", 0, 0, 0.3514], ["Ir", "2a", 0, 0, 0], ["O", "2d", 0.5, 0, 0.5], ["O", "4i", 0, 0, 0.1614]], "relaxed_in": "r²SCAN", "starting_structure": "a calculated one from the Alexandria database"}, "ground_state": {"method": "r²SCAN", "program": "dft", "energy_above_hull_meV_per_atom": 97, "magnetic_order": "none"}, "notes_on_the_results": {"notes": ["By Löwdin's projections in the DFT code, Ir's d orbitals hold 7.52 electrons, and dxy + dx²−y² − (dxz + dyz)/2 − dz² is +0.19, with z along the axis of Vzz. These counts move charge from anions to cations, so they compare only between sites with like neighbours, and to about 0.03 electron. A positive imbalance makes Vzz more positive, but uneven p orbitals, which aren't counted, often outweigh it.", "The gradient at Ir is less sure than the known error says.", "At Sr, O1 and O2, a coarser mesh of k-points may change the gradient by up to a quarter, or by 0.04 × 10²¹ V/m² where it is small.", "Where the asymmetry is near 1, Vzz's sign and axis say little.", "The remaining notes are on the crystal's structure and ground state.", "Spin–orbit coupling takes the ground state's density of states at the Fermi level from 0.25 to 0.31 per eV per atom."]}, "run_times": {"this_property": ["r²SCAN single point with electric field gradients (6 atoms, 4,608 k-points): 73 s on 4 vCPUs (Intel Xeon).", "r²SCAN single point with electric field gradients on a coarser k-mesh as a check (6 atoms, 2,304 k-points): 63 s on 4 vCPUs (Intel Xeon).", "r²SCAN single point (6 atoms, 1,125 k-points): 20 s on 4 vCPUs (AMD EPYC).", "Together these used 10 vCPU-minutes."]}}